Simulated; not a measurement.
{"formula": "TlYSeS", "space_group": "P6_3mc", "property": "band gap", "method": {"name": "HSE06, without phonons or spin–orbit coupling, but for the values that name the coupling", "program": "dft", "known_error": "In our tests on 56 compounds of Tl, Pb or Bi, HSE06 without spin–orbit coupling missed the measured gap by 0.5 eV on average, and was usually too wide."}, "notes": ["The change that spin–orbit coupling makes to the gap is from HSE06 made self-consistent with it.", "In our tests on 16 gaps under 4 eV, HSE06 with the coupling was 0.2 eV narrower than measured on average, and it can be 1 eV narrower in an ionic crystal."], "structure": {"cell": {"a": 4.057, "c": 15.222}, "sites": [["Tl", "2b", "1/3", "2/3", 0], ["Y", "2a", 0, 0, 0.2448], ["Se", "2b", "1/3", "2/3", 0.3537], ["S", "2b", "1/3", "2/3", 0.651]], "relaxed_in": "r²SCAN+rVV10", "starting_structure": "a calculated one from the Open Quantum Materials Database"}, "values": {"band_gap_eV": 1.9, "gap_type": "indirect", "valence_top_at": "Γ", "conduction_bottom_at": "K", "least_direct_gap_eV": 3.11, "least_direct_gap_at": "M", "band_gap_with_spin_orbit_eV": 1.68, "least_direct_gap_with_spin_orbit_eV": 2.98}, "ground_state": {"method": "r²SCAN+rVV10", "program": "dft", "energy_above_hull_meV_per_atom": 5, "band_gap_eV": 1.57, "band_gap_with_spin_orbit_eV": 1.35, "magnetic_order": "none"}, "run_times": {"this_property": ["HSE06 single point (8 atoms, 72 k-points): 17 s on 16 vCPUs (Intel Xeon).", "HSE06 single point with band energies (8 atoms, 32 k-points, bands at 1 k-point): 25 s on 16 vCPUs (AMD EPYC).", "HSE06+SOC single point with band energies (8 atoms, 32 k-points, bands at 1 k-point): 2.5 min on 16 vCPUs (Intel Xeon).", "Together these used 51 vCPU-minutes."]}}